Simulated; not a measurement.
{"formula": "MnAu5Zn4", "space_group": "P4/mmm", "property": "orbital make-up of the electronic states", "method": {"name": "r²SCAN, with Löwdin's projections of the states", "program": "our DFT code", "known_error": "In our tests on 61 crystals, our DFT code and VASP agreed within 0.05 eV on a centre and 1 point on a share nine times in ten, but another choice of orbitals often changes a share by 10 to 60% of itself, and typically moves a centre by 0.1 eV, or by 0.3 for an early metal's d and 0.7 for a metal's p."}, "notes": ["Our DFT code projects the states on free atoms' orbitals, made orthogonal by Löwdin's method, and our own script averages over energy, so counts and shares are approximate.", "A shell's centre is the mean energy of the middle 80% of its filled states, over all its element's atoms, and its marks are the means around their 10% and 90% points. Its count includes its share of the bonds, so a formally empty shell has one too.", "In our tests against measurement (in arXiv:1505.05245 and arXiv:2007.11150), r²SCAN put the d states of Zn and Cd 1.6 to 3.2 eV too high.", "Energies are from the Fermi level, and states are counted down to −12 eV, or −17 for Zn 3d. A shell may have gaps between its marks, so its centre is a mean and needn't be a level. Weight in a distant band can pull a mark far out, and the centre too.", "Densities of states are of both spins, and are converged to about 5%, except beside narrow peaks and in dips. Those at the Fermi level are averaged over about 0.1 eV, so beside a steep edge they take in its tail.", "These states are calculated without spin–orbit coupling, which would split Au 5d.", "The remaining notes are on the crystal's structure and ground state.", "r²SCAN can give a metal moments that are too large, or that the real one lacks, and can choose the wrong order."], "caution": "Some of these results are doubtful; see the notes after them.", "structure": {"cell": {"a": 3.152, "c": 15.901}, "sites": [["Mn", "1a", 0, 0, 0], ["Au", "1d", 0.5, 0.5, 0.5], ["Au", "2h", 0.5, 0.5, 0.105], ["Au", "2h", 0.5, 0.5, 0.3023], ["Zn", "2g", 0, 0, 0.2028], ["Zn", "2g", 0, 0, 0.4009]], "relaxed_in": "r²SCAN", "starting_structure": "a calculated one from the Alexandria database"}, "values": {"filled_shells": {"Mn 3d": {"electrons_per_atom": 5.5, "centre_eV": -3.41, "lower_mark_eV": -5.6, "upper_mark_eV": -1.8}, "Au 5d": {"electrons_per_atom": 9.8, "centre_eV": -5.13, "lower_mark_eV": -7.0, "upper_mark_eV": -3.6}, "Zn 3d": {"electrons_per_atom": 10.0, "centre_eV": -7.9, "lower_mark_eV": -8.3, "upper_mark_eV": -6.8}}, "states_at_the_fermi_level_per_eV_per_atom": 0.28, "mean_states_per_eV_per_atom_in_ranges_from_the_fermi_level": {"−1.5 to 0 eV": 0.28, "−0.3 to 0 eV": 0.28, "0 to 0.3 eV": 0.27, "0 to 1.5 eV": 0.29}, "shares_at_the_fermi_level_percent": {"Mn 3d": 14, "Au 5d": 11, "Zn 3d": 1, "the rest": 75}, "states_at_the_fermi_level_per_eV_per_atom_of_its_element": {"Mn 3d": 0.39, "Au 5d": 0.059, "Zn 3d": 0.005}}, "ground_state": {"method": "r²SCAN", "program": "our DFT code", "energy_above_hull_meV_per_atom": 11, "magnetic_order": "ferromagnetic", "kind_of_order_is_decided_in_this_method": false}, "notes_on_the_results": {"notes": ["Within 1.5 eV of the Fermi level the density of states, per eV and atom and averaged over about 0.1 eV, is highest (0.35) at +1.30 eV. Within 1.5 eV of the Fermi level it is lowest (0.25) at +0.75 eV.", "The rest of the states lies in shells that aren't named, such as most elements' outer s, or in no orbital, as between the atoms. At the Fermi level it is so large that the named shells are a poor description. Most metals' empty p shells aren't projected on, so their neighbours' counts and shares take in part of that weight.", "The remaining notes are on the crystal's structure and ground state.", "The magnetic order is undecided, since the lowest states are too close to rank with confidence."]}, "run_times": {"this_property": ["Our DFT code, r²SCAN single point with density of states (10 atoms, 363 k-points, 2,205-point k-mesh for the density of states, spin-polarised): 36 s on 16 vCPUs (AMD EPYC)."]}}